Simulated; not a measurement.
{"formula": "Zr5Pb3", "space_group": "P6_3/mcm", "property": "relaxed structure and ground state", "method": {"name": "vdW-DF-cx", "program": "VASP 6.6.1", "in_general": "The crystal is relaxed with density functional theory in VASP, a plane-wave PAW code, using vdW-DF-cx, a nonlocal van der Waals functional, with spin. DFT starts from a learned potential's guess (PET-MAD or PET-OMat) where that lies near the starting structure, and from the starting structure too where the guess goes far. A few collinear magnetic orders are tried wherever a moment survives, and the relaxation keeps the starting symmetry unless such an order lowers it. All this is at 0 K, for perfectly ordered crystals, without zero-point energy, spin–orbit coupling or a Hubbard U. VASP gives the energies, forces and stresses, and our own optimiser moves the atoms and the cell, with the stress corrected for the finite cutoff."}, "structure": {"cell": {"a": 8.559, "c": 5.802}, "sites": [["Zr", "4d", "1/3", "2/3", 0], ["Zr", "6g", 0.2458, 0, 0.25], ["Pb", "6g", 0.6087, 0, 0.25]], "relaxed_in": "vdW-DF-cx", "starting_structure": "a measured one from the Crystallography Open Database", "before_relaxation": {"space_group": "P6_3/mcm", "cell": {"a": 8.529, "c": 5.852}, "sites": [["Zr", "4d", "1/3", "2/3", 0], ["Zr", "6g", 0.25, 0, 0.25], ["Pb", "6g", 0.61, 0, 0.25]]}}, "values": {"volume_Å3_per_atom": 23.01, "density_g_per_cm3": 9.72, "formation_energy_eV_per_atom": -0.317, "band_gap_eV": 0.0, "magnetic_order": "none"}, "measured": ["Measured at an unlisted temperature: a = 8.529 Å and c = 5.852 Å (Monatshefte für Chemie 84, 169, 1953; COD 1522609). The relaxed volume is 0.2% smaller. In the measured cell, the relaxed fractional coordinates put every atom within 0.04 Å of its measured place."], "notes_on_the_results": {"notes": ["Relaxed Zr₅Pb₃: space group P6_3/mcm, 16 atoms in the primitive cell, 23.01 Å³ per atom, 9.72 g/cm³", "Neighbours: Zr1 has 8 Zr (2 at 2.90 and 6 at 3.60 Å) and 6 Pb at 3.01 Å. Zr2 has 5 Pb (2 at 2.93, 1 at 3.11 and 2 at 3.16 Å) and 10 Zr (4 at 3.58, 4 at 3.60 and 2 at 3.64 Å). Pb has 9 Zr at 2.93 to 3.16 Å and 2 Pb at 3.45 Å.", "Formation energy: −0.317 eV per atom, from hcp Zr (space group P6_3/mmc) and fcc Pb (space group Fm-3m).", "Magnetism: no moments. No lower state came from starting with parallel spins. The first, coarse run had moments, which died in the relaxation.", "Band gap (vdW-DF-cx): none, so it is a metal. The density of states at the Fermi level, averaged over about 0.1 eV, is 0.63 per eV per atom."]}, "run_times": {"this_calculation": ["VASP, vdW-DF-cx single point, 4 runs (16 atoms): from 93 s (96 k-points, light settings) to 4.0 min (175 k-points) on 32 vCPUs (AMD EPYC), summing to 11 min.", "The learned potential PET-OMat, finite-difference Hessian to precondition DFT's relaxation, 3 runs (16 atoms): 7 to 11 s each on 4 vCPUs (AMD EPYC), summing to 28 s.", "VASP, vdW-DF-cx relaxation, 3 runs (16 atoms): from 8.4 min (175 k-points, 3 steps) to 15 min (80 k-points, spin-polarised, 4 steps) on 32 vCPUs (AMD EPYC), summing to 33 min.", "VASP, vdW-DF-cx single point with band energies (16 atoms, 175 k-points, bands at 47 k-points): 6.5 min on 32 vCPUs (AMD EPYC).", "Together these used 27 vCPU-hours."]}}